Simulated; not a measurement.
{"formula": "MgAlBO4", "space_group": "Pnma", "property": "orbital make-up of the electronic states", "method": {"name": "r²SCAN, with Löwdin's projections of the states", "program": "our DFT code", "known_error": "In our tests on 61 crystals, our DFT code and VASP agreed within 0.05 eV on a centre and 1 point on a share nine times in ten, but another choice of orbitals often changes a share by 10 to 60% of itself, and typically moves a centre by 0.1 eV, or by 0.3 for an early metal's d and 0.7 for a metal's p."}, "notes": ["Our DFT code projects the states on free atoms' orbitals, made orthogonal by Löwdin's method, and our own script averages over energy, so counts and shares are approximate.", "A shell's centre is the mean energy of the middle 80% of its filled states, over all its element's atoms, and its marks are the means around their 10% and 90% points. Its count includes its share of the bonds, so a formally empty shell has one too.", "What a shell has below the lowest energy that is counted, as in the 2s bands of N, O and F, is left out, so its count can be short.", "Energies are from the valence-band top, and states are counted down to −12 eV. A shell may have gaps between its marks, so its centre is a mean and needn't be a level. Weight in a distant band can pull a mark far out, and the centre too.", "The shares of the highest filled and the lowest empty state are means over any states that are degenerate with them. Those within 0.3 eV can differ, since a flatter band nearby can outweigh that state.", "The remaining notes are on the crystal's structure and ground state.", "The gap in r²SCAN is typically 20 to 30% too narrow, by our tests."], "caution": "Some of these results are doubtful; see the notes after them.", "values": {"filled_shells": {"Al 3p": {"electrons_per_atom": 0.7, "centre_eV": -3.77, "lower_mark_eV": -6.1, "upper_mark_eV": -1.4}, "B 2p": {"electrons_per_atom": 1.0, "centre_eV": -4.64, "lower_mark_eV": -6.0, "upper_mark_eV": -2.7}, "O 2p": {"electrons_per_atom": 5.1, "centre_eV": -2.57, "lower_mark_eV": -5.8, "upper_mark_eV": -0.5}}, "shares_within_0.3_eV_of_the_valence_band_top_percent": {"O 2p": 98, "the rest": 2}, "shares_within_0.3_eV_of_the_conduction_band_bottom_percent": {"O 2p": 2, "Al 3p": 2, "B 2p": 1, "the rest": 95}, "shares_of_the_highest_filled_state_percent": {"O 2p": 99, "the rest": 1}, "shares_of_the_lowest_empty_state_percent": {"B 2p": 1, "O 2p": 1, "the rest": 99}}, "structure": {"cell": {"a": 9.867, "b": 5.673, "c": 4.325}, "sites": [["Mg", "4c", 0.2243, 0.25, 0.4859], ["Al", "4a", 0, 0, 0], ["B", "4c", 0.4127, 0.25, 0.9086], ["O", "4c", 0.056, 0.25, 0.7561], ["O", "4c", 0.4193, 0.25, 0.2405], ["O", "8d", 0.1489, 0.5386, 0.2649]], "relaxed_in": "r²SCAN", "starting_structure": "a measured one from the Crystallography Open Database"}, "ground_state": {"method": "r²SCAN", "program": "our DFT code", "energy_above_hull_meV_per_atom": 0, "magnetic_order": "none"}, "notes_on_the_results": {"notes": ["The rest of the states lies in shells that aren't named, such as most elements' outer s, or in no orbital, as between the atoms. At the conduction-band bottom it is so large that the named shells are a poor description. Most metals' empty p shells aren't projected on, so their neighbours' counts and shares take in part of that weight."]}, "run_times": {"this_property": ["Our DFT code, r²SCAN single point with density of states (28 atoms, 90 k-points, 780-point k-mesh for the density of states): 27 s on 16 vCPUs (AMD EPYC)."]}}